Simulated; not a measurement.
{"reaction": "AlCl(OiPr)2 → AlCl(OiPr) + OiPr", "what": "Loss of OiPr from chlorodiisopropoxoaluminium as a radical, in the gas", "ligands": {"OiPr": "isopropoxo"}, "about": "Each species is calculated as one uncharged molecule in vacuum, in its lowest form found, whatever its form in a real solid, liquid or vapour. Molecules are chosen to fill series, and some have never been made.", "series": ["Loss of OiPr from MCl(OiPr)2 as a radical, in the gas", "Loss of X from AlClX2 as a radical, in the gas", "Loss of OiPr from Al(OiPr)2Z as a radical, in the gas", "Loss of OiPr from Al(OiPr)ₙCl₃₋ₙ as a radical, in the gas"], "method": {"program": "The DFT code, in Gaussian basis sets, with all electrons and scalar relativity (X2C).", "structures": "Shapes, conformers and spins were searched with the learned potential OrbMol-v2. The lowest few of each spin were then relaxed in PBE0-D3(BJ), which also gave the harmonic vibrations. That used x2c-TZVPPall on C and H, and the energies' basis on other atoms.", "energies": "Single points on those structures, each with a search for lower electronic states, in x2c-TZVPPall (quadruple zeta from K on) with added diffuse functions, and with no counterpoise correction. Open shells are unrestricted, and so is a singlet where that lowers it. Each species has the spin that is lowest in ωB97M-V, which is the main method. ωB97M(2) is a double hybrid.", "CCSD(T)": "On restricted Hartree–Fock orbitals, in x2c-TZVPPall, plus MP2's change on going to x2c-QZVPPall with added diffuse functions. Hf to Hg instead have cc-pwCVTZ-PP and cc-pwCVQZ-PP, with core potentials. The valence is correlated, with any shells just under it, and the rest is frozen. It isn't extrapolated to a complete basis.", "thermal_terms": "An ideal gas at 1 bar, of rigid rotors with PBE0-D3(BJ)'s unscaled harmonic vibrations. The entropy of modes under about 100 cm⁻¹ is damped by Grimme's formula. Only one conformer counts, so entropies and free energies of floppy molecules are rough. All the methods share these terms, and the spin–orbit shift.", "charges_and_bond_orders": "Intrinsic charges and spin populations come from the DFT code's own form of intrinsic atomic orbitals, and bond orders are Wiberg–Mayer indices in similar orbitals.", "spin_orbit_coupling": "Only degenerate radicals' first-order lowering is counted, from their PBE0 orbitals, or for a free atom from the DFT code's built-in PBE atom."}, "check_against_measurements": "This reaction counts as unchecked, as the check had too few cases like it. On 36 measured main-group bond enthalpies (nearly all to H, halogens or alkyls, and none of them to Ga or In), ωB97M-V is off by a mean of 10 kJ/mol (3.1%), and passes the marks that were set beforehand.", "check_of_the_search": "Of 139 random reactions that were searched again, with 2.5 times the effort and other random starts, 0 of 263 species and 2 of 32 saddles came out over 4 kJ/mol lower. The largest fall in a barrier was 41 kJ/mol (13%). The reaction enthalpies moved by a mean of 0.1 kJ/mol (0.04%). That leaves out 1 whose repeat hadn't ended.", "products_less_reactants": {"enthalpy_at_298_K_kJ_per_mol": {"ωB97M-V": 485.8, "PBE0-D3(BJ)": 452.4, "r²SCAN-D4": 451.9, "ωB97M(2)": 480.1, "CCSD(T)": 487.7}, "agreement": "The 5 values agree on its sign. They span 36 kJ/mol, or 7% of ωB97M-V's.", "its_parts_kJ_per_mol": {"ωB97M-V electronic energy": 497.8, "spin–orbit shift": 0.0, "PBE0-D3(BJ) zero-point energy": -12.9, "heating to 298 K": 0.9}, "PBE0-D3(BJ)_entropy_at_298_K_J_per_mol_K": 195, "ωB97M-V_Gibbs_energy_at_1_bar_kJ_per_mol": {"298 K": 428, "500 K": 386, "700 K": 344}, "D3(BJ)_dispersion's_part_of_PBE0's_value_kJ_per_mol": 10.1}, "the_broken_bond_in_PBE0-D3(BJ)": {"ligand": "OiPr", "distances_Å": {"Al–O": 1.674}, "bond_order": 0.8, "relaxed_force_constant_N_per_m": 416, "ligand's_intrinsic_charge_e": -0.47, "ligand's_Bader_charge_e": -0.83, "electronic_energy_to_part_the_unrelaxed_fragments_kJ_per_mol": 472, "their_relaxation_afterwards_kJ_per_mol": {"the rest": -3, "the ligand": -5}}, "ceilings_on_the_rate": {"method": "A rough ceiling, as no path was searched: the equilibrium constant, times the rate at which the two products would rejoin if every collision of hard spheres 5 Å across did so, and at most kT/h. A barrier to rejoining, a change of spin or the need to line up makes the real rate lower, perhaps by powers of ten. It's the forward rate alone, in the high-pressure limit, so a small molecule at a reactor's pressure can be far slower, and a surface far faster. The rates aren't checked against measurements, and an error of 10 kJ/mol changes one 8-fold at 300 °C. The methods share their entropies, whose error can be tenfold too, and isn't in the spread.", "200 °C": {"log10_of_the_rate_per_s": {"ωB97M-V": -33.4, "PBE0-D3(BJ)": -29.7, "r²SCAN-D4": -29.7, "ωB97M(2)": -32.8, "CCSD(T)": -33.6}, "spread_across_methods_in_powers_of_ten": 4.0, "in_ωB97M-V": {"set_by": "the products' parting", "ΔH_kJ_per_mol": 485, "log10_of_the_prefactor_of_exp(−ΔH/RT)_per_s": 20.1}}, "300 °C": {"log10_of_the_rate_per_s": {"ωB97M-V": -24.0, "PBE0-D3(BJ)": -21.0, "r²SCAN-D4": -20.9, "ωB97M(2)": -23.5, "CCSD(T)": -24.2}, "spread_across_methods_in_powers_of_ten": 3.3, "in_ωB97M-V": {"set_by": "the products' parting", "ΔH_kJ_per_mol": 484, "log10_of_the_prefactor_of_exp(−ΔH/RT)_per_s": 20.0}}, "400 °C": {"log10_of_the_rate_per_s": {"ωB97M-V": -17.4, "PBE0-D3(BJ)": -14.8, "r²SCAN-D4": -14.8, "ωB97M(2)": -17.0, "CCSD(T)": -17.6}, "spread_across_methods_in_powers_of_ten": 2.8, "in_ωB97M-V": {"set_by": "the products' parting", "ΔH_kJ_per_mol": 482, "log10_of_the_prefactor_of_exp(−ΔH/RT)_per_s": 20.0}}}, "species": [{"species": "AlCl(OiPr)2", "name": "chlorodiisopropoxoaluminium", "formula": "C6H14AlClO2", "spin": "singlet", "starts_relaxed": {"by the learned potential": 36, "by DFT, until clearly higher": 3}, "in_PBE0-D3(BJ)": {"bonds_to_the_centre": [{"ligand": "Cl", "count": 1, "distances_Å": {"Al–Cl": 2.088}, "bond_order": 0.94, "relaxed_force_constant_N_per_m": 260, "ligand's_intrinsic_charge_e": -0.38}, {"ligand": "OiPr", "count": 2, "distances_Å": {"Al–O": 1.673}, "bond_order": 0.82, "relaxed_force_constant_N_per_m": 424, "ligand's_intrinsic_charge_e": -0.46}], "angles_degrees": {"Cl–Al–O": [117, 122], "O–Al–O": [121]}, "centre's_charge_e": {"intrinsic": 1.3, "Bader": 2.48}, "dipole_moment_D": 2.19, "highest_filled_level_eV": -8.1, "orbital_gap_eV": 7.48, "zero_point_energy_kJ_per_mol": 523.0, "entropy_at_298_K_J_per_mol_K": 484, "strongest_harmonic_infrared_bands_[cm⁻¹,km/mol]": [[681, 122], [1064, 122], [1211, 444], [1222, 164], [3129, 135]], "atoms_Å": "Al 0.000 0.000 0.000; Cl -1.075 0.826 1.588; C -0.149 -1.806 -2.863; C 0.047 -2.415 -1.488; C 1.496 -2.782 -1.231; O -0.429 -1.542 -0.486; H -1.197 -1.544 -3.018; H 0.458 -0.902 -2.964; H 0.148 -2.506 -3.646; H -0.563 -3.323 -1.416; H 1.609 -3.209 -0.233; H 2.128 -1.893 -1.307; H 1.849 -3.515 -1.959; C 0.888 3.208 -0.918; C 1.872 2.087 -0.647; C 2.543 2.230 0.705; O 1.239 0.831 -0.759; H 0.111 3.228 -0.150; H 1.393 4.177 -0.916; H 0.414 3.073 -1.891; H 2.646 2.107 -1.424; H 3.235 1.404 0.876; H 1.796 2.231 1.503; H 3.104 3.164 0.763"}}, {"species": "AlCl(OiPr)", "name": "chloro(isopropoxo)aluminium", "formula": "C3H7AlClO", "spin": "doublet", "⟨S²⟩_in_ωB97M-V": 0.751, "starts_relaxed": {"by the learned potential": 32, "by DFT, until clearly higher": 3}, "in_PBE0-D3(BJ)": {"bonds_to_the_centre": [{"ligand": "Cl", "count": 1, "distances_Å": {"Al–Cl": 2.121}, "bond_order": 0.96, "relaxed_force_constant_N_per_m": 220, "ligand's_intrinsic_charge_e": -0.39}, {"ligand": "OiPr", "count": 1, "distances_Å": {"Al–O": 1.675}, "bond_order": 0.87, "relaxed_force_constant_N_per_m": 395, "ligand's_intrinsic_charge_e": -0.45}], "angles_degrees": {"Cl–Al–O": [122]}, "centre's_charge_e": {"intrinsic": 0.84, "Bader": 1.68}, "centre's_intrinsic_spin_population": 0.87, "dipole_moment_D": 1.37, "highest_filled_level_eV": -6.32, "orbital_gap_eV": 3.52, "zero_point_energy_kJ_per_mol": 262.2, "entropy_at_298_K_J_per_mol_K": 379, "strongest_harmonic_infrared_bands_[cm⁻¹,km/mol]": [[498, 41], [683, 57], [1053, 83], [1207, 260], [3125, 57]], "atoms_Å": "Al 0.000 0.000 0.000; Cl -0.717 0.304 1.973; C 3.121 -0.873 1.306; C 2.886 0.212 0.275; C 2.977 1.600 0.876; O 1.636 0.029 -0.358; H 3.036 -1.860 0.849; H 2.387 -0.797 2.113; H 4.118 -0.783 1.744; H 3.644 0.119 -0.512; H 3.969 1.774 1.299; H 2.791 2.360 0.116; H 2.241 1.718 1.675"}}, {"species": "OiPr", "name": "isopropoxyl radical", "formula": "C3H7O", "smiles": "CC(C)[O]", "spin": "doublet", "⟨S²⟩_in_ωB97M-V": 0.754}], "run_times": ["search over shapes, conformers and spins, with the learned potential OrbMol-v2, 3 runs (11 to 24 atoms): 14 to 155 s each on 4 vCPUs (AMD EPYC).", "PBE0-D3(BJ) relaxations and vibrations, in the DFT code (24 atoms): 338 s on 8 vCPUs (AMD EPYC).", "single points in four functionals, with PBE0's charges and bond orders, in the DFT code (24 atoms): 152 s on 8 vCPUs (AMD EPYC).", "PBE0-D3(BJ) relaxations and vibrations, in the DFT code, 2 runs (11 to 13 atoms): 35 to 255 s each on 4 vCPUs (AMD EPYC).", "single points in four functionals, with PBE0's charges and bond orders, in the DFT code, 2 runs (11 to 13 atoms): 49 to 81 s each on 4 vCPUs (AMD EPYC).", "CCSD(T) in a triple-zeta basis, and MP2 in a quadruple-zeta one, in the DFT code (24 atoms): 779 s on 32 vCPUs (AMD EPYC).", "CCSD(T) in a triple-zeta basis, and MP2 in a quadruple-zeta one, in the DFT code (13 atoms): 236 s on 16 vCPUs (AMD EPYC).", "CCSD(T) in a triple-zeta basis, and MP2 in a quadruple-zeta one, in the DFT code (11 atoms): 95 s on 8 vCPUs (AMD EPYC).", "PBE0-D3(BJ) single points of the two unrelaxed fragments, in the DFT code (11 atoms): 11 s on 8 vCPUs (AMD EPYC)."]}